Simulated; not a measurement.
{"material": "amorphous Ge₆₃Ta₃₂Ti₅ oxide", "family": "optical oxide films and glasses", "design": {"base": "Ge", "second": "Ti", "second_percent": 5, "third": "Ta", "third_percent": 32, "fourth": null, "fourth_percent": 0}, "nominal_atomic_percent": {"Ge": 19.94, "O": 68.35, "Ta": 10.13, "Ti": 1.58}, "method": "One cell of this glass, which learned potentials quenched from the melt and DFT then relaxed. One cell's values scatter about the glass's. Springs kept the hot anions from pairing. So fast a quench leaves more disorder than a real glass has, and the composition may really crystallise or unmix. VASP then calculated the cells in r²SCAN+rVV10 at one k-point, without spin. A cell counts as relaxed if no force is over 0.15 eV/Å. A learned potential proposes how the ions follow a strain or a field, and directions in which it slides are pinned. That can leave one cell's modulus a fifth too high. The moduli are Voigt's averages, an upper bound. Neighbours are counted within 1.32 times the cation's usual distance to its three nearest anions, and their means are over the cations. The mean bond length averages each kind of bond's median. The formation energy is from the elements' crystals and molecules, whose runs had their own cutoff and k-meshes, with no correction. The electrons' responses are plain r²SCAN's. The spectrum is of independent electrons on a finer mesh, with the empty bands raised by HSE06's shift. Tauc's line is fitted where α is 30,000 to 200,000 per cm, and no gap is given where it ends well below the cells' lowest transitions. The index is at 633 nm, from ε∞ in a finite field, with that spectrum's dispersion.", "check_against_measurements": {"summary": "Against measurements on dense films and bulk glasses of oxides and oxynitrides, this method's mean error, and its root-mean-square error in a change, were: density 1% low and 5% (45 cases); Young's modulus 18% low and 21% (29 cases); index 1% high and 3% (34 cases); dielectric constant κ 3% low and 37% (76 cases); Tauc gap 13% low and 23% (31 cases, and 1 with no value). Over amorphous materials of all sorts, they were 1% high and 2% for 50 bond lengths, and 1% high and 13% for 53 coordination numbers. No formation energy or thermal conductivity was compared.", "properties": {"density": {"bar": "met", "least_change_taken_as_resolved": "12%"}, "Young's modulus": {"bar": "missed, with an error in a change of 21% (23% among films), against a bar of 11% and 64% for predicting no change", "least_change_taken_as_resolved": "26%"}, "refractive index": {"bar": "missed, with an error in a change of 4.1% among films, against a bar of 3.5% and 19% for predicting no change", "least_change_taken_as_resolved": "7%"}, "dielectric constant κ": {"bar": "missed, with an error in a change of 37% (45% among films), against a bar of 15% and 90% for predicting no change", "least_change_taken_as_resolved": "57%"}, "Tauc gap": {"bar": "missed, with an error in a change of 23%, against a bar of 9% and 39% for predicting no change", "least_change_taken_as_resolved": "26%"}, "mean bond length": {"bar": "missed, with an error in a change of 2.7% among films, against a bar of 2% and 22% for predicting no change", "least_change_taken_as_resolved": "4%"}, "mean coordination number": {"bar": "missed, with an error in a change of 13% (15% among films), against a bar of 10% and 69% for predicting no change", "least_change_taken_as_resolved": "17%"}}}, "atoms_in_the_cell": {"Ge": 20, "O": 67, "Ta": 10, "Ti": 1}, "density_g_per_cm3": 5.516, "youngs_modulus_gpa": 75.388, "mean_coordination": 4.613, "mean_bond_length_angstrom": 1.831, "formation_energy_ev_per_atom": -2.226, "static_dielectric_constant": 10.316, "refractive_index": 1.892, "tauc_gap_ev": 5.073, "bulk_modulus_gpa": 56.274, "shear_modulus_gpa": 29.524, "electronic_dielectric_constant": 3.472, "hse06_gap_between_levels_at_gamma_ev": 4.9, "failures": [], "structure_from_the_learned_potential": {"cubic_cell_side_angstrom": 11.005, "positions_angstrom": {"Ge": [[2.088, 0.33, 3.546], [3.619, 4.919, 9.176], [10.699, 4.776, 1.304], [4.218, 8.984, 6.955], [9.052, 8.659, 3.705], [6.608, 6.215, 9.64], [9.428, 10.028, 0.326], [6.274, 0.997, 10.054], [9.4, 4.601, 4.185], [0.586, 0.388, 0.813], [5.143, 2.269, 7.685], [1.706, 5.15, 6.499], [9.631, 5.282, 7.135], [7.121, 3.121, 3.33], [4.077, 5.943, 3.443], [5.837, 9.013, 9.531], [3.386, 8.902, 2.621], [7.889, 0.267, 2.589], [2.882, 2.154, 5.514], [1.237, 2.236, 9.345]], "O": [[0.136, 9.621, 0.882], [2.01, 9.558, 3.761], [7.715, 2.009, 10.171], [5.563, 6.248, 2.589], [1.612, 0.993, 10.55], [5.013, 6.096, 8.822], [10.621, 7.973, 3.986], [6.856, 2.063, 7.563], [9.937, 0.734, 0.293], [9.829, 1.292, 7.022], [8.252, 1.98, 2.549], [6.231, 0.343, 3.197], [2.201, 3.714, 5.603], [9.496, 3.079, 5.037], [10.687, 4.748, 3.038], [1.584, 6.407, 5.336], [7.431, 4.714, 9.444], [0.068, 10.135, 8.316], [4.598, 3.923, 7.722], [4.465, 4.359, 10.671], [0.91, 0.974, 2.428], [4.844, 7.474, 6.347], [6.824, 6.45, 0.329], [7.847, 10.307, 1.082], [3.159, 4.918, 2.345], [3.425, 2.254, 1.243], [9.22, 10.386, 3.315], [5.655, 0.809, 0.652], [0.119, 6.457, 0.953], [8.897, 3.732, 7.658], [0.088, 10.016, 5.551], [2.422, 3.508, 9.633], [4.267, 9.066, 8.725], [2.532, 5.948, 10.477], [4.204, 1.523, 6.431], [3.125, 7.403, 3.601], [6.746, 10.509, 9.311], [6.908, 7.776, 8.869], [2.657, 8.443, 1.064], [1.593, 1.551, 7.772], [0.294, 4.747, 7.4], [3.407, 1.635, 3.859], [9.191, 8.868, 10.101], [3.438, 10.77, 2.303], [2.922, 5.685, 7.656], [5.599, 9.987, 6.516], [4.84, 1.607, 9.262], [1.586, 0.948, 5.261], [8.663, 9.301, 7.426], [9.321, 4.289, 0.341], [9.361, 6.541, 8.312], [7.799, 8.608, 4.927], [9.478, 5.788, 5.466], [5.57, 2.989, 2.572], [5.154, 8.821, 2.692], [2.598, 9.127, 6.344], [5.58, 8.707, 0.202], [10.582, 2.773, 9.478], [7.93, 4.665, 3.223], [0.108, 7.865, 6.859], [7.919, 0.416, 5.597], [0.709, 7.945, 9.517], [8.145, 7.898, 2.381], [4.498, 5.136, 4.93], [1.03, 3.779, 0.83], [6.886, 5.51, 6.681], [6.875, 2.837, 5.033]], "Ta": [[8.254, 2.177, 6.227], [1.468, 7.375, 0.046], [10.023, 8.393, 8.389], [6.373, 7.711, 1.698], [5.144, 5.668, 6.679], [1.057, 8.288, 5.298], [2.952, 3.941, 0.765], [0.329, 0.273, 6.906], [8.804, 3.442, 9.721], [4.806, 1.243, 2.239]], "Ti": [[7.403, 9.796, 6.21]]}}, "structure_relaxed_by_dft": {"cubic_cell_side_angstrom": 10.967, "positions_angstrom": {"Ge": [[2.065, 0.338, 3.528], [3.596, 4.952, 9.17], [10.663, 4.77, 1.28], [4.19, 8.969, 6.94], [9.061, 8.62, 3.69], [6.629, 6.204, 9.574], [9.375, 9.942, 0.348], [6.239, 0.986, 10.047], [9.394, 4.594, 4.157], [0.589, 0.357, 0.78], [5.121, 2.252, 7.671], [1.667, 5.14, 6.501], [9.526, 5.283, 7.105], [7.092, 3.138, 3.308], [4.086, 5.912, 3.434], [5.789, 8.972, 9.501], [3.411, 8.879, 2.623], [7.859, 0.262, 2.607], [2.838, 2.149, 5.529], [1.243, 2.235, 9.295]], "O": [[0.162, 9.534, 0.846], [2.004, 9.523, 3.755], [7.693, 1.967, 10.175], [5.545, 6.207, 2.512], [1.618, 0.962, 10.477], [5.0, 6.102, 8.807], [10.628, 7.913, 3.926], [6.833, 2.013, 7.541], [9.882, 0.687, 0.295], [9.78, 1.266, 7.019], [8.221, 1.981, 2.532], [6.204, 0.36, 3.236], [2.179, 3.723, 5.579], [9.495, 3.072, 5.019], [10.691, 4.722, 3.018], [1.595, 6.384, 5.313], [7.368, 4.654, 9.409], [0.082, 10.105, 8.308], [4.609, 3.922, 7.699], [4.458, 4.36, 10.657], [0.883, 0.96, 2.4], [4.793, 7.441, 6.34], [6.908, 6.469, 0.293], [7.789, 10.212, 1.115], [3.123, 4.887, 2.378], [3.395, 2.225, 1.245], [9.229, 10.345, 3.282], [5.642, 0.798, 0.69], [0.103, 6.457, 0.94], [8.84, 3.702, 7.622], [0.05, 9.958, 5.521], [2.423, 3.512, 9.584], [4.209, 9.049, 8.708], [2.517, 5.959, 10.453], [4.176, 1.5, 6.418], [3.154, 7.386, 3.619], [6.71, 10.464, 9.295], [6.88, 7.773, 8.791], [2.675, 8.409, 1.08], [1.596, 1.566, 7.706], [0.242, 4.752, 7.386], [3.378, 1.647, 3.864], [9.131, 8.8, 10.069], [3.427, 10.734, 2.303], [2.9, 5.674, 7.638], [5.578, 9.962, 6.5], [4.804, 1.611, 9.257], [1.54, 0.948, 5.232], [8.646, 9.323, 7.401], [9.275, 4.293, 0.329], [9.27, 6.524, 8.304], [7.808, 8.574, 4.917], [9.435, 5.796, 5.429], [5.526, 3.021, 2.572], [5.188, 8.796, 2.701], [2.57, 9.143, 6.325], [5.507, 8.642, 0.206], [10.545, 2.744, 9.444], [7.923, 4.677, 3.188], [0.086, 7.823, 6.816], [7.904, 0.422, 5.512], [0.698, 7.907, 9.449], [8.176, 7.826, 2.377], [4.552, 5.099, 4.908], [1.022, 3.765, 0.793], [6.924, 5.525, 6.701], [6.857, 2.872, 5.024]], "Ta": [[8.235, 2.173, 6.202], [1.445, 7.401, 0.051], [9.99, 8.366, 8.355], [6.394, 7.685, 1.679], [5.167, 5.643, 6.664], [1.07, 8.255, 5.257], [2.95, 3.926, 0.776], [0.326, 0.255, 6.87], [8.763, 3.403, 9.686], [4.782, 1.256, 2.271]], "Ti": [[7.388, 9.784, 6.176]]}}, "run_times": ["melt and quench on the learned potential PET-MAD-S 1.6 (with VASP's single points, to correct its pressure), 6 runs (98 to 101 atoms): 7,853 to 17,191 s each on 4 vCPUs (AMD EPYC).", "r²SCAN+rVV10 relaxation in VASP, 6 runs (98 to 101 atoms): 694 to 2,454 s each on 16 vCPUs (AMD EPYC, Intel Xeon).", "r²SCAN response to a field in VASP, 4 runs (98 to 101 atoms): 1,497 to 4,153 s each on 16 vCPUs (AMD EPYC, Intel Xeon).", "r²SCAN+rVV10 force constants in VASP, 4 runs (98 to 101 atoms): 882 to 3,541 s each on 16 vCPUs (AMD EPYC, Intel Xeon).", "r²SCAN+rVV10 elastic constants in VASP, 6 runs (98 to 101 atoms): 1,553 to 3,045 s each on 16 vCPUs (AMD EPYC, Intel Xeon).", "HSE06 levels in VASP, 4 runs (98 to 101 atoms): 243 to 413 s each on 16 vCPUs (AMD EPYC, Intel Xeon).", "r²SCAN optical spectrum in VASP, 4 runs (98 to 101 atoms): 1,001 to 2,341 s each on 16 vCPUs (AMD EPYC, Intel Xeon).", "r²SCAN response to a field in VASP (again, by damped steps, as the Born charges had missed their sum rule) (101 atoms): 4,518 s on 16 vCPUs (Intel Xeon)."]}